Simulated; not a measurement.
{"formula": "BaLa2O4", "space_group": "Cmcm", "property": "large polarons", "method": {"name": "r²SCAN, by Fröhlich's model and Feynman's solution of it, from the band masses, the Born charges and the vibrations at Γ", "program": "dft", "known_error": "In our tests on six simple semiconductors and halides, the electrons' coupling lay within 20% of the value that follows from measurements in five (listed by Devreese, arXiv:cond-mat/0004497) and was half of it in CuCl (whose measured phonon we took from memory), and holes, edges of d or f bands and compounds of Pb, Bi or Po weren't tested."}, "notes": ["Masses are in electron masses, at the polar phonons' energy from each band edge, and α is the Fröhlich coupling. The model leaves out short-range forces, which can trap a carrier whatever its α.", "Here k is in the reciprocal vectors of the cell that is given.", "The remaining notes are on the crystal's structure and ground state.", "The gap in r²SCAN is typically 20 to 30% too narrow, by our tests."], "caution": "The crystal's structure or ground state is in some doubt; see the notes after the results.", "structure": {"cell": {"a": 3.632, "b": 12.032, "c": 11.789}, "sites": [["Ba", "4c", 0, 0.1131, 0.25], ["La", "8f", 0, 0.3674, 0.0729], ["O", "4a", 0, 0, 0], ["O", "4c", 0, 0.4585, 0.25], ["O", "8f", 0, 0.2628, 0.6053]], "relaxed_in": "r²SCAN", "starting_structure": "a calculated one from the Alexandria database"}, "values": {"electron_frohlich_coupling": 2.94, "electron_polaron_binding_meV": 169, "electron_polaron_mass_m_e": 1.4, "hole_frohlich_coupling": 5.45, "hole_polaron_binding_meV": 338, "hole_polaron_mass_m_e": null, "mean_longitudinal_polar_phonon_meV": 55}, "ground_state": {"method": "r²SCAN", "program": "dft", "energy_above_hull_meV_per_atom": 40, "magnetic_order": "none"}, "notes_on_the_results": {"notes": ["ε∞ is 4.11 and ε₀ is 27.8, and 1/ε∞ − 1/ε₀, as a mean over directions, is 0.207. The longitudinal polar modes that screen most lie at about 62 meV.", "Electrons, at the zone-boundary point k = (0, 1, 0): the conductivity mass is 0.75, and α uses ⟨√m⟩² = 0.77. Summed over the polar modes, α is 2.94, and with a mean phonon of 55 meV the length √(ħ/2mω) is 9.4 Å. The polaron is bound by 169 meV, and its mass is 1.4.", "Holes, at Γ: the conductivity mass is 1.8, and α uses ⟨√m⟩² = 2.9. Summed over the polar modes, α is 5.45, and with a mean phonon of 57 meV the length √(ħ/2mω) is 4.8 Å. The polaron is bound by 338 meV, and its mass is 76. With the band's anisotropy, the coupling is taken to add to the polaron's mass as α = 8.42 would in a round band. By direction and band, the masses run from about 0.70 to 12 or more, so one mass stands for them only roughly. The polaron's mass counts as no value, since at so strong a coupling it rises steeply with any error in α, and the carrier may trap itself. Another valley at the zone-boundary point k = (0.5, 0.5, 0), 0.07 eV further from the gap, is left out.", "The remaining notes are on the crystal's structure and ground state.", "The crystal lies 40 meV per atom above another structure of this formula, one from the Materials Project in space group Pnma."]}, "run_times": {"this_property": ["r²SCAN DFPT Γ-point phonons, permittivity and Born charges with their ground state (14 atoms, 48 k-points, further k-points of its own for the field's response): 36 s on 16 vCPUs (AMD EPYC).", "r²SCAN single point with band energies, 2 runs (14 atoms, 48 k-points, bands at 56 k-points): 10 to 11 s each on 16 vCPUs (AMD EPYC).", "r²SCAN single point with band energies, 3 runs (14 atoms, 48 k-points, bands at 5 k-points): 12 to 13 s each on 4 vCPUs (AMD EPYC), summing to 38 s.", "Together these used 18 vCPU-minutes."]}}